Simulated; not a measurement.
{"formula": "BaAu2S2", "space_group": "I4_1/amd", "property": "effective masses", "method": {"name": "r²SCAN+rVV10 without spin–orbit coupling or phonons, as the bare bands' conductivity masses, averaged over each edge's carriers at 300 K", "program": "The DFT code and BoltzTraP2 26.3.1", "known_error": "In our tests against HSE06 with spin–orbit coupling, r²SCAN's mean masses were 8% off for the electrons of 12 semiconductors and 13% off for the holes of nine, which were mostly too light."}, "notes": ["A carrier's mass is the harmonic mean over directions.", "The distance to the next band is the least at one k-point, among the states within 0.1 eV of the edge.", "Spin–orbit coupling on its heavy atoms can change the masses markedly.", "Spin–orbit coupling splits a degenerate valence top, and can make the holes' density-of-states mass lighter.", "Coordinates of k are in the reciprocal axes of the conventional cell.", "The remaining notes are on the crystal's structure and ground state.", "The gap in r²SCAN+rVV10 is typically 20 to 30% too narrow, by our tests."], "caution": "Some of these results are doubtful; see the notes after them.", "structure": {"origin_choice": 2, "cell": {"a": 6.41, "c": 12.803}, "sites": [["Ba", "4a", 0, 0.75, 0.125], ["Au", "8d", 0, 0, 0.5], ["S", "8e", 0, 0.25, 0.1201]], "relaxed_in": "r²SCAN+rVV10", "starting_structure": "a measured one from the Crystallography Open Database"}, "values": {"electron_mass_mₑ": 0.42, "electron_masses_by_direction_mₑ": {"in the ab plane": 0.55, "along c": 0.29}, "electron_density_of_states_mass_mₑ": 0.81, "effective_density_of_conduction_states_at_300_K_per_cm3": 1.8e+19, "conduction_bottom_at": "zone-boundary point k = (0, 0, 1)", "distance_to_the_next_conduction_band_eV": 0.0, "hole_mass_mₑ": 0.79, "hole_masses_by_direction_mₑ": {"in the ab plane": 0.59, "along c": 2.6}, "hole_density_of_states_mass_mₑ": 2.0, "effective_density_of_valence_states_at_300_K_per_cm3": 6.9e+19, "valence_top_at": "zone-boundary point k = (0, 0, 1)", "distance_to_the_next_valence_band_eV": 0.0}, "ground_state": {"method": "r²SCAN+rVV10", "program": "dft", "energy_above_hull_meV_per_atom": 0, "magnetic_order": "none"}, "notes_on_the_results": {"notes": ["Two bands meet at the conduction bottom.", "Two bands meet at the valence top.", "HSE06 puts the valence top at Γ, so the holes' masses may differ from these.", "With spin–orbit coupling the valence top is at Γ, so the holes' masses may differ from these."]}, "run_times": {"this_property": ["r²SCAN+rVV10 single point with band energies (10 atoms, 32 k-points, bands at 27 k-points): 13 s on 4 vCPUs (AMD EPYC).", "r²SCAN+rVV10 single point with band energies, 5 runs (10 atoms, 32 k-points): from 7 s (bands at 92 k-points) to 31 s (bands at 320 k-points) on 16 vCPUs, summing to 80 s.", "BoltzTraP2, band interpolation and Boltzmann transport (10 atoms, 6 bands, 512 irreducible k-points): 11 s on 4 vCPUs (Intel Xeon).", "Together these used 23 vCPU-minutes."]}}